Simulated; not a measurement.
{"formula": "BiCrO4F", "space_group": "C2/m", "property": "surface energy and band edges", "of": {"face": "(1 1 0)", "termination": "F, with O at 0.66 Å beneath it as cut"}, "method": {"name": "r²SCAN on a slab, with HSE06 for the band edges that are marked so", "program": "dft", "known_error": "In our tests on ten faces, ionisation energies were on average 0.4 eV off in HSE06 and 0.8 in r²SCAN, and up to 1.1 and 1.7 too low (MgO), and seven faces' affinities 0.3 and 0.4 eV off on average, and up to 0.9 and 1.2; the surface energy is untested."}, "notes": ["The cut parts a slightly buckled plane of atoms, and a face that ends in the whole plane can have very different values.", "The cut breaks 5.1 Bi–F (2.20 Å) and 5.1 Bi–O (2.33 Å) bonds per nm², for the two new faces together.", "The slab is bare and stoichiometric. A learned potential (PET-OMat) chose its cut and starting positions, from which r²SCAN relaxed it, with its middle held. A reconstruction may have been missed."], "caution": "Some of these results are doubtful; see the notes after them.", "structure": {"cell": {"a": 9.503, "b": 7.255, "c": 6.776, "beta": 106.58}, "sites": [["Bi", "4i", 0.2037, 0, 0.1262], ["Cr", "4i", 0.3495, 0, 0.7166], ["O", "4i", 0.2476, 0, 0.4778], ["O", "4i", 0.4801, 0, 0.2741], ["O", "8j", 0.1885, 0.3193, 0.1558], ["F", "4i", 0.0143, 0, 0.8213]], "relaxed_in": "r²SCAN", "starting_structure": "a calculated one from the Alexandria database", "slab": {"atoms": 42, "thickness_A": 17.0, "surface_cell": {"a": 5.98, "b": 6.78, "gamma": 103.1}}}, "values": {"surface_energy_J_per_m2": 0.4, "ionisation_energy_eV": 8.16, "electron_affinity_eV": 5.7, "ionisation_energy_hse06_eV": 8.76, "electron_affinity_hse06_eV": 5.39, "gap_at_face_eV": 2.46, "tensile_surface_stress_averaged_over_directions_N_per_m": 0.1, "outer_atoms_move_out_from_slab_middle_A": {"F": -0.04}}, "ground_state": {"method": "r²SCAN", "program": "dft", "energy_above_hull_meV_per_atom": 0, "magnetic_order": "none"}, "notes_on_the_results": {"notes": ["Relaxing moves F atoms by up to 1.8 Å, so the values are of a face that has rearranged, and may no longer end as it was cut.", "The values leave out spin–orbit coupling, which takes the crystal's gap from 2.46 to 2.39 eV, and can move both band edges.", "Another cut of this face gives 0.45 J/m².", "The remaining notes are on the crystal's structure and ground state.", "Without spin–orbit coupling, a wide gap in r²SCAN of an oxide of Bi is typically within about 10% of the measured edge of absorption."]}, "run_times": {"this_property": ["The learned potential PET-OMat, first guess at the structure, which DFT may not use (14 atoms): 11 s on 4 vCPUs (AMD EPYC).", "The learned potential PET-OMat, screening and relaxations of candidate slabs, 3 runs (at most 128 atoms): from 68 s (1 face) to 15 min (12 faces) on 16 vCPUs (AMD EPYC), summing to 19 min.", "r²SCAN relaxation in a fixed cell, 8 runs (9 k-points, cell with vacuum): from 16 s (28 atoms, 7 steps) to 57 s (42 atoms, 10 steps) on 16 vCPUs (Intel Xeon), summing to 5.5 min.", "r²SCAN single point, 7 runs (cell with vacuum): from 13 s (70 atoms, 9 k-points) to 38 s (42 atoms, 12 k-points) on 16 vCPUs, summing to 2.4 min.", "r²SCAN single point, 8 runs: from 7 s (14 atoms, 54 k-points) to 40 s (28 atoms, 6 k-points, cell with vacuum) on 4 vCPUs, summing to 3.3 min.", "r²SCAN single point with band energies, 4 runs (cell with vacuum): from 41 s (42 atoms, 12 k-points, bands at 29 k-points) to 64 s (42 atoms, 16 k-points, bands at 24 k-points) on 16 vCPUs (Intel Xeon), summing to 3.6 min.", "r²SCAN single point with band energies, 2 runs (14 atoms, bands at 1 k-point): 5 s (48 k-points) and 5 s (45 k-points) on 4 vCPUs (AMD EPYC).", "HSE06 single point with band energies (14 atoms, 48 k-points, bands at 4 k-points): 27 s on 16 vCPUs (Intel Xeon).", "HSE06 single point, 4 runs (cell with vacuum): from 27 s to 39 s (both of those: 28 atoms, 6 k-points) on 16 vCPUs (Intel Xeon), summing to 2.3 min.", "Together these used 9.1 vCPU-hours.", "These runs were for 4 cuts of its faces together."]}}